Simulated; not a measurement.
{"formula": "Na4FeO4", "space_group": "P-1", "property": "band gap and magnetic moments under pressure", "method": {"name": "r²SCAN+U (U = 2.5 eV on Fe), from cells of slightly less and more volume with the shape and atoms relaxed, at 0 K", "program": "dft", "known_error": "In our tests of r²SCAN on nine mostly stiff crystals without moments, the gap's dE/d ln V was on average 1.0 eV from the measured one and its dE/dP 7 meV per GPa, though a soft crystal's error per GPa can be many times that, and those tests say nothing of a magnet's slopes."}, "notes": ["The remaining notes are on the crystal's structure and ground state.", "In our tests on oxides, the gap in r²SCAN with a U missed measured ones by 0.5 eV on average, and was about as often too wide as too narrow.", "r²SCAN+U can choose the wrong magnetic order, or give one to a crystal that really has none."], "values": {"gap_slope_with_pressure_meV_per_GPa": 35.7, "gap_slope_with_log_volume_eV": -2.04, "least_direct_gap_slope_with_log_volume_eV": -2.02, "log_moment_slope_with_log_volume": 0.1, "hydrostatic_bulk_modulus_GPa": 57.1}, "structure": {"cell": {"a": 5.728, "b": 5.734, "c": 8.14, "alpha": 72.28, "beta": 88.15, "gamma": 69.52}, "sites": [["Na", "2i", 0.2093, 0.0967, 0.3652], ["Na", "2i", 0.2295, 0.7504, 0.1655], ["Na", "2i", 0.2614, 0.2977, 0.9814], ["Na", "2i", 0.2774, 0.4519, 0.567], ["Fe", "2i", 0.2796, 0.9085, 0.748], ["O", "2i", 0.0297, 0.1888, 0.615], ["O", "2i", 0.0984, 0.7443, 0.8918], ["O", "2i", 0.4744, 0.0671, 0.7991], ["O", "2i", 0.4946, 0.3364, 0.3278]], "relaxed_in": "r²SCAN+U (U = 2.5 eV on Fe)", "starting_structure": "a measured one from the Crystallography Open Database"}, "ground_state": {"method": "r²SCAN+U", "program": "dft", "energy_above_hull_meV_per_atom": 0, "band_gap_eV": 1.06, "magnetic_order": "antiferromagnetic"}, "notes_on_the_results": {"notes": ["With 2% less and more volume (steps of 0.02 in ln V), and the shape and atoms relaxed, in the same magnetic order, the pressure changes by +1.20 and −1.09 GPa, which is a bulk modulus of 57.1 GPa. Each 1% of volume changes a by 0.30%, b by 0.32% and c by 0.46%, and the angles too.", "The r²SCAN+U gap changes by +41 meV when squeezed and by −41 meV when stretched, so dE/d ln V is −2.04 eV and dE/dP is 35.7 meV per GPa.", "The least direct gap changes by +41 meV when squeezed and by −40 meV when stretched, so its dE/d ln V is −2.02 eV and its dE/dP is 35.3 meV per GPa.", "The integral of the spin density's size, which is 0.47 μB per atom, changes by −0.21% when squeezed and by +0.21% when stretched, so d ln m/d ln V is 0.10."]}, "run_times": {"this_property": ["r²SCAN+U relaxation in a fixed cell, 9 runs (36 atoms, 96 k-points, spin-polarised): from 39 s (1 step) to 1.8 min (4 steps) on 16 vCPUs (AMD EPYC), summing to 13 min.", "r²SCAN+U single point with band energies, 3 runs (36 atoms, 96 k-points, bands at 79 k-points, spin-polarised): 52 to 65 s each on 16 vCPUs (AMD EPYC), summing to 3.0 min.", "Together these used 4.3 vCPU-hours."]}}